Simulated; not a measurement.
{"formula": "AgAlS2", "space_group": "I-42d", "property": "the gap and the moments in a hybrid functional", "method": {"name": "a hybrid functional, starting from the crystal as relaxed in r²SCAN", "program": "dft", "settings": {"hybrid": "r2SCANh"}, "run_in": "r²SCANh", "as_run": ["The DFT code calculated the crystal as relaxed in r²SCAN, with no atom moved, in r²SCANh, which has 10% exact exchange at every range, with the rest of exchange and correlation from r²SCAN."], "in_general": "Bands and any moments are made self-consistent in the hybrid from the ground state's magnetic order, with atoms held and without spin–orbit coupling. The less a crystal screens, the more exact exchange it needs. In our tests against 125 nonmagnetic solids' measured gaps, HSE06 was mostly nearer where PBE0 gave under 5 eV, which averaged 0.5 too wide. PBE0 was nearer above. Beyond 6.5 eV both fell short. The DFT code gives the levels and the moments, and our own scripts find the band edges among them."}, "notes": ["The DFT code calculated the crystal as relaxed in r²SCAN, with no atom moved, in r²SCANh, which has 10% exact exchange at every range, with the rest of exchange and correlation from r²SCAN."], "structure": {"cell": {"a": 5.732, "c": 10.34}, "sites": [["Ag", "4a", 0, 0, 0], ["Al", "4b", 0, 0, 0.5], ["S", "8d", 0.2953, 0.25, 0.125]], "relaxed_in": "r²SCAN", "starting_structure": "a measured one from the Crystallography Open Database"}, "values": {"band_gap_by_r²SCANh_in_eV": 3.17}, "notes_on_the_results": {"notes": ["Band gap (r²SCANh): 3.17 eV, indirect, from a point near k = (0.57, 0, 0) to Γ. The least direct gap is 3.18 eV, at Γ. r²SCAN's own gap is 2.50 eV, and its least direct gap is 2.52 eV. Here k is in the reciprocal axes of the conventional cell."]}, "run_times": {"this_calculation": ["r²SCANh single point with band energies (8 atoms, 75 k-points, bands at 5 k-points): 21 s on 16 vCPUs (AMD EPYC)."]}}